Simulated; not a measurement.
{"material": "amorphous Si₆₃B₂₁K₁₆ oxide", "nominal_atomic_percent": {"B": 7.91, "K": 6.03, "O": 62.34, "Si": 23.73}, "how_its_cells_were_made": "The learned potential PET-MAD-S 1.6 cooled 6 melts of about 101 atoms (starting temperature 4300 to 4500 K) at 120 K/ps, with its pressure corrected to DFT's, to 45% of their starting temperature, and then to 300 K in a few ps. VASP, in r²SCAN+rVV10 without spin, then relaxed each glass's atoms and volume at 0 K. Springs kept the hot anions from pairing. So fast a quench leaves more disorder than a real glass has, and the composition may really crystallise or unmix.", "cell": "Number 4 of 6. One cell's values scatter about the glass's.", "atoms_in_the_cell": {"B": 8, "K": 6, "O": 63, "Si": 24}, "structure": {"method": "A learned potential's quench, last relaxed in r²SCAN+rVV10 by our DFT code.", "cubic_cell_side_angstrom": 11.478, "positions_angstrom": {"B": [[5.12, 3.78, 5.32], [4.51, 1.58, 4.25], [7.93, 0.02, 9.49], [3.48, 8.48, 0.32], [9.28, 7.54, 2.73], [3.28, 9.2, 5.07], [3.06, 5.32, 2.25], [9.78, 4.94, 2.73]], "K": [[2.08, 0.63, 7.44], [10.57, 5.4, 5.58], [6.77, 4.45, 2.55], [8.76, 8.84, 6.94], [10.18, 1.88, 5.1], [11.24, 4.11, 9.31]], "O": [[8.53, 10.49, 1.61], [10.37, 9.94, 11.3], [10.26, 0.78, 2.58], [3.2, 9.04, 6.41], [9.9, 7.27, 10.07], [3.03, 9.87, 8.86], [0.77, 6.79, 9.55], [5.74, 1.44, 0.01], [7.27, 3.45, 11.32], [7.13, 2.72, 7.28], [9.97, 8.15, 1.72], [4.0, 0.5, 9.9], [5.25, 9.74, 7.45], [3.56, 5.05, 1.0], [11.1, 9.19, 8.85], [8.08, 8.55, 11.45], [3.96, 8.24, 4.33], [8.06, 0.31, 3.84], [5.46, 0.59, 4.27], [2.73, 10.23, 4.37], [7.91, 1.57, 1.52], [6.0, 7.46, 2.9], [7.93, 5.14, 6.53], [8.17, 0.98, 10.45], [6.44, 9.68, 4.23], [2.82, 5.24, 9.92], [7.01, 7.3, 5.35], [9.78, 3.37, 7.16], [3.88, 5.97, 3.12], [10.8, 4.98, 1.77], [7.11, 11.17, 6.22], [1.73, 11.14, 10.77], [7.46, 7.39, 9.12], [1.43, 2.14, 9.6], [8.86, 10.53, 9.19], [3.62, 2.92, 11.13], [1.81, 4.97, 2.66], [1.27, 4.08, 0.26], [5.25, 2.69, 9.14], [0.55, 2.72, 2.5], [0.9, 0.58, 5.2], [9.33, 3.92, 3.39], [0.11, 1.29, 0.39], [5.9, 5.46, 9.87], [8.19, 4.35, 9.05], [9.24, 6.23, 3.05], [3.85, 9.74, 11.42], [5.76, 4.97, 5.06], [2.79, 7.63, 10.98], [4.94, 8.02, 9.12], [8.48, 8.37, 3.5], [3.21, 1.34, 4.13], [6.76, 0.02, 8.82], [8.02, 5.89, 11.23], [4.97, 2.91, 4.29], [4.72, 3.48, 6.61], [5.07, 0.97, 7.16], [11.09, 0.29, 9.5], [2.87, 7.38, 8.2], [5.73, 6.29, 7.38], [10.52, 7.0, 7.47], [1.38, 0.23, 2.59], [3.78, 8.1, 1.6]], "Si": [[0.7, 4.16, 1.78], [3.85, 8.77, 7.95], [6.0, 11.12, 7.44], [0.8, 0.97, 10.42], [8.71, 0.43, 2.36], [7.3, 4.74, 10.33], [6.76, 11.21, 4.62], [4.36, 7.51, 2.97], [5.56, 2.47, 7.57], [10.98, 7.53, 8.86], [4.6, 1.89, 10.41], [7.29, 1.83, 0.05], [0.25, 1.21, 1.99], [10.41, 10.35, 9.73], [8.37, 7.29, 10.47], [2.8, 4.3, 11.23], [6.6, 5.92, 6.09], [3.16, 10.64, 10.26], [8.33, 3.84, 7.49], [5.94, 6.81, 8.9], [9.27, 9.3, 0.8], [6.96, 8.19, 3.99], [2.38, 6.81, 9.63], [1.98, 0.2, 4.14]]}}, "density": {"method": "The volume that VASP's r²SCAN+rVV10 gave after the learned potential's quench.", "known_error": "It was 4% from the measured density (root mean square) in 45 oxide glasses and dense films.", "g_per_cm3": 2.2}, "thermal_conductivity": {"method": "Calculated by the harmonic theory of Allen and Feldman, in r²SCAN+rVV10 without spin, by our plane-wave PAW DFT code. That relaxed the cell's atoms again at its volume, to 0.003 eV/Å, and found its force constants by perturbation theory, at 500 eV and Γ. They were interpolated to 4×4×4 wavevectors, with the long-ranged forces of the Born charges. A mode's diffusivity sums its couplings to the others by the heat flux, and we gave that sum's delta function a Gaussian's standard deviation of 1.5 meV, which is four spacings of the lower half of the modes. The modes have Bose–Einstein statistics, and the structure is frozen at every temperature. Anharmonicity, the long free paths of sound waves, any electrons' heat and a film's interfaces are left out.", "known_error": "It usually reads low, and it failed its check on films. For about 55 bulk oxide glasses at room temperature, it gave a median 0.8 of the measured value, and 0.65 to 1.1 for eight in ten. About a quarter of those were measured as diffusivities, which we multiplied by our own heat capacities. For 19 oxide and nitride films the median was 0.8 too, but that range was 0.5 to 1.6, and it predicted the changes between one laboratory's films no better than assuming none. In–Zn and In–Ga–Zn oxides read 0.45 to 0.75, and no oxide of Hf or Zr could be checked. Other temperatures are nearly unchecked, and the cold values can be much lower still, as Si₃N₄'s was at 100 K.", "at_300_k_w_per_m_k": 0.734, "along_x_y_and_z_at_300_k_w_per_m_k": [0.644, 0.891, 0.668], "by_temperature_w_per_m_k": {"100 K": 0.383, "150 K": 0.518, "200 K": 0.613, "250 K": 0.682, "300 K": 0.734, "400 K": 0.806, "500 K": 0.852, "600 K": 0.882}}, "dielectric_response": {"method": "Perturbation theory in r²SCAN+rVV10 by our DFT code, on a shifted 2×2×2 mesh, with the ions' part from the harmonic modes at Γ. One soft mode can dominate that part in a cell.", "known_error": "These weren't themselves checked against measurements. In 356 oxide cells both constants were a median 2% above those of a method in VASP, whose static constant erred by about 25% against measured oxides. That one was 1.6 to 1.8 times too high for five of nine films with much La or Zr, and only 0.4 to 0.6 of the four highest measured constants, those of Nb₂O₅, SrTa₂O₆, LaLuO₃ and a bismuth borate.", "electronic_dielectric_constant": 2.17, "static_dielectric_constant": 4.67, "mean_born_charges_e": {"B": 2.23, "K": 1.17, "O": -1.61, "Si": 3.19}}, "run_times": ["r²SCAN+rVV10 relaxation, perturbation theory with a field and Allen–Feldman sums in our DFT code (101 atoms): 537 s on 16 vCPUs (AMD EPYC)."]}